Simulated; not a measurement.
{"property": "capture of carriers at a defect's level", "host": "Hf₀.₅Zr₀.₅O₂ in hafnia's polar orthorhombic form, with Hf and Zr in alternate (001) planes", "formula": "HfZrO4", "space_group": "Pc", "defect": "C on a site of O next to Ta on a site of Hf", "symbol": "C_O–Ta_Hf", "level": "(+2/+1)", "lies_on": "site 3 of O's 4 kinds (2 Hf and 2 Zr at a mean 2.19 Å in the crystal)", "method": "Every value is calculated by DFT, and not measured, in our plane-wave PAW DFT code. Each is under its method's name: the screened hybrid HSE06; DD-r²SCAN, which is r²SCAN with a share of 1/ε∞ = 0.205 of unscreened exact exchange; the middle-range hybrid HISS; or plain r²SCAN, whose gap is too narrow. The cell has 144 sites, on r²SCAN's lattice, with one mean-value k-point and smooth cutoffs centred on 510 eV (HSE06 and HISS) and 540 eV (DD-r²SCAN and r²SCAN). Each charge's start came from a search of many sites, shapes and spins in r²SCAN and HSE06, on an earlier build. HSE06 relaxed those starts. To find two states that a downhill path joins, one charge's structure is then given the other charge and relaxed. Each method relaxed both states at those spins, and followed each along the line through the minima, with closed shells kept unpolarised. Lower electronic states were searched for at both minima's structures, and not at the other points. The points take a looser SCF tolerance than the default, which moved a test's energy by under 0.2 meV. Where the carrier leaves its orbital on the defect, the difference of the two curves is extended as a straight line. Levels have Kumagai and Oba's correction (Phys. Rev. B 89, 195205), and count from that method's own band edges. The ions beyond the cell are added, as a second vibration that a point charge displaces, to the relaxation energies, Huang–Rhys factors, light, barriers and cross-sections. Cross-sections follow Alkauskas, Yan and Van de Walle (Phys. Rev. B 90, 075202), on each method's anharmonic curves. All take HSE06's electron–phonon coupling with the bands within 26 meV of the edge, uncorrected for the cell's charge, and a point charge's Sommerfeld factor at HSE06's harmonic mean mass. That analysis is by our own code. There is no spin–orbit coupling, dispersion term, vibrational entropy or narrowing of the gap by vibrations.", "lab_check": {"result": "This kind missed most of the marks that were set before it was compared with measurements. Only its levels passed. The figures are HSE06's, mostly for Si, Ge and GaN, and no gate oxide or silicon nitride was checked.", "levels": "Passed in HSE06 and DD-r²SCAN, and missed in the other two. 55 of 57 were found, and missed by 0.13 eV on average (10% of the gap), and by up to 0.67. DD-r²SCAN's missed by 0.13, HISS's by 0.18 and r²SCAN's by 0.28. Differences within a host missed by 0.14 eV, which is 90% of their mean size, though those over 0.2 eV had the right sign in 93% of pairs. The only three in oxides (Ga₂O₃ and ZnO) were all about 0.4 eV too shallow (34 to 71% of their depth). HSE06's gaps of GaN and AlN are 8% too narrow, and the other hybrids' 5 to 16% too wide. Oxides' gaps may be further off.", "relaxation_energies": "Missed. 20 were too large by 0.17 eV on average (53% of the measured mean), as an offset and not a factor, and the other hybrids' were larger still. In GaN about 0.07 eV of that comes from how the measured ones are defined. Changes within a host were good to 28%, and those over 0.1 eV had the right sign in 96% of pairs. Ten phonon energies were 37% too low, largely as they leave out the ions beyond the cell.", "light": "Missed. All 16 energies were too low, by 0.45 eV on average (17%; DD-r²SCAN's missed by 12% and HISS's by 11%) and by up to 1.3 in ZnO, though changes over 0.2 eV within a host all had the right sign. Ten widths in GaN were within 11% on average, but their order was unreliable.", "cross_sections": "Missed badly. 30 of 44 got a value. The 16 that release under three times their relaxation energy were off by a median factor of 10, and by up to 10⁵. The other 14 were off by a median factor of about 6,000, and by up to 10¹⁰ or more, nearly all too low, as were all 7 at attractive centres.", "barriers": "Missed. The cross-sections' own had a value for only 11, which missed by 0.02 eV on average, or as much as their size. Of the 16 classical barriers on the curves, 8 were under 0.1 eV, and the rest were 0.12 to 2.3 eV. So a high barrier or a small cross-section here doesn't show that the real capture is slow."}, "known_error": "A random sample, of 69 levels of 25 defects, was repeated in HSE06 in a cell about twice as large, at one k-point. In gaps over 2 eV the levels moved by 0.3% of the gap on average, the relaxation energies by 1.5% of their mean and the barriers by 5% of theirs. In narrower gaps those were 1.3%, 7% and 27%, the last mostly in a few cases. Cross-sections typically moved under twofold, but at worst by over 10⁵ (in Ge). By the later, fuller set of those repeats, about one in nine distances between the minima, and one in seven Huang–Rhys factors, moved by 10% or more. Searching 26 crossings in all coordinates changed their barriers by about 20% of their mean, and lowered 5 by over 0.1 eV. In a small cell, VASP's HSE06 repeated 172 sums of the two relaxation energies to 0.3% of their mean in the wider gaps, and to 0.5% in the narrower. In one more it ended in another electronic state, and was 55% higher. A barrier that rests on an extended curve is rough. Searching 61 defects again, with three times the random moves, found a lower state at 7 of their 183 stable charges (4%).", "definitions": "Q is the mass-weighted distance along the straight line from the higher charge's minimum (x = 0) to the lower's (x = 1). A charge's relaxation energy is its energy at the other's structure above its own minimum. Its phonon energy is from the cell's curvature along Q about that minimum, and its Huang–Rhys factor counts the phonons in its relaxation. A barrier on the curves is the least classical energy at which the two states meet, with the carrier at its band's edge. Tunnelling or a crossing off the line can make a real activation energy far lower, and a repulsive centre's field adds to it. Marcus's is (released − λ)²/4λ, for the mean relaxation energy λ, where the two are within twofold. A capture is inverted if it releases more than the final charge's relaxation energy. Light's energies are vertical ones, between the level and that band's edge. They're given where they lie in the gap and both charges keep the carrier on the defect, and don't show that it glows. A width is at half height, for a Gaussian. It takes one vibration along the line for all those in the cell, and so is narrower than they would give wherever soft and stiff ones both take part. A cross-section is for direct capture by many phonons alone, into one final structure, and is the coefficient over √(3kT/m), with the density-of-states mass. It leaves out capture through excited or hydrogen-like states, other vibrations, Auger capture and light, so a real one can be far larger. The carrier is taken to be in its band, though many oxides trap holes by themselves. A host's atom between the sites, with an empty site beside it, has sometimes just swung aside by about 1 Å, with its bonds whole. A small v is a vacancy.", "notes_with_values_in_HSE06_unless_they_name_another_method": ["In this host HSE06 traps a hole with no defect, about 0.35 eV from its band's edge. So a defect binds one only by as much as its level is deeper than that.", "Some of these results are doubtful; see the notes after them."], "band_gap_eV": {"HSE06": 5.62, "DD-r²SCAN": 6.33, "HISS": 6.49, "r²SCAN": 4.47}, "level_above_valence_band_eV": {"HSE06": 3.06, "DD-r²SCAN": 3.5, "HISS": 3.73, "r²SCAN": 2.29}, "distance_between_the_minima_u½Å": {"HSE06": 2.5, "DD-r²SCAN": 2.51, "HISS": 2.55, "r²SCAN": 2.41}, "longest_move_of_an_atom_Å": {"HSE06": 0.12, "DD-r²SCAN": 0.14, "HISS": 0.14, "r²SCAN": 0.13}, "part_of_each_relaxation_energy_from_ions_beyond_the_cell_eV": 0.29, "states": [{"charge": 2, "net_spin_μB": 1, "structure_in_HSE06": "One C lies 0.53 Å from a 4-fold site of O, with 1 O at 1.42 Å, 1 Ta at 2.12 Å, 1 Hf at 2.28 Å and 2 Zr at 2.42 to 2.62 Å. One Ta lies on a 7-fold site of Hf, with 6 O at 1.94 to 2.17 Å and 1 C at 2.12 Å. Those two atoms are 2.12 Å apart.", "relaxation_energy_eV": {"HSE06": 1.13, "DD-r²SCAN": 1.16, "HISS": 1.23, "r²SCAN": 1.05}, "phonon_energy_meV": {"HSE06": 34, "DD-r²SCAN": 34, "HISS": 35, "r²SCAN": 34}, "Huang_Rhys_factor": {"HSE06": 28.0, "DD-r²SCAN": 29.0, "HISS": 30.0, "r²SCAN": 26.0}}, {"charge": 1, "net_spin_μB": 0, "structure_in_HSE06": "One C lies 0.42 Å from a 4-fold site of O, with 1 O at 1.56 Å, 1 Ta at 2.09 Å, 1 Hf at 2.25 Å and 2 Zr at 2.29 to 2.45 Å. One Ta lies on a 7-fold site of Hf, with 6 O at 1.98 to 2.17 Å and 1 C at 2.09 Å. Those two atoms are 2.09 Å apart.", "relaxation_energy_eV": {"HSE06": 1.08, "DD-r²SCAN": 1.12, "HISS": 1.18, "r²SCAN": 1.0}, "phonon_energy_meV": {"HSE06": 33, "DD-r²SCAN": 34, "HISS": 35, "r²SCAN": 33}, "Huang_Rhys_factor": {"HSE06": 27.0, "DD-r²SCAN": 28.0, "HISS": 29.0, "r²SCAN": 25.0}}], "electron_capture": {"reaction": "C_O–Ta_Hf(+2) + e⁻ → C_O–Ta_Hf(+1)", "centre": "attractive", "energy_released_eV": {"HSE06": 2.56, "DD-r²SCAN": 2.83, "HISS": 2.77, "r²SCAN": 2.18}, "Marcus's_barrier_eV": {"HSE06": 0.48, "DD-r²SCAN": 0.63, "HISS": 0.51, "r²SCAN": 0.32}, "emitted_light_eV": {"HSE06": 1.48, "DD-r²SCAN": 1.71, "HISS": 1.59, "r²SCAN": 1.18}, "its_width_at_0_K_eV": {"HSE06": 0.51, "DD-r²SCAN": 0.52, "HISS": 0.54, "r²SCAN": 0.5}, "absorbed_light_that_frees_the_carrier_eV": {"HSE06": 3.69, "DD-r²SCAN": 4.0, "HISS": 4.0, "r²SCAN": 3.23}, "doubts_on_the_cross_section": "An attractive centre often captures much faster through its hydrogen-like states.", "direct_multiphonon_cross_section_at_300_K_cm²": {"HSE06": 1.8e-19, "DD-r²SCAN": 5.4e-21, "HISS": 8.5e-20, "r²SCAN": 7.1e-18}, "its_range_among_the_hybrids_in_decades": 1.5, "in_HSE06": {"coupling_eV_per_u½Å": 0.013, "coupling_taken_at": "C_O–Ta_Hf(+1)", "Sommerfeld_factor_at_300_K": 18.0, "coefficient_at_300_K_cm³_per_s": 1.6e-12, "cross_section_cm²": {"150 K": 4.8e-20, "450 K": 9.2e-19}, "its_activation_energy_near_300_K_eV": 0.09}}, "hole_capture": {"reaction": "C_O–Ta_Hf(+1) + h⁺ → C_O–Ta_Hf(+2)", "centre": "repulsive", "energy_released_eV": {"HSE06": 3.06, "DD-r²SCAN": 3.5, "HISS": 3.73, "r²SCAN": 2.29}, "Marcus's_barrier_eV": {"HSE06": 0.87, "DD-r²SCAN": 1.22, "HISS": 1.32, "r²SCAN": 0.39}, "emitted_light_eV": {"HSE06": 1.93, "DD-r²SCAN": 2.33, "HISS": 2.5, "r²SCAN": 1.23}, "its_width_at_0_K_eV": {"HSE06": 0.53, "DD-r²SCAN": 0.54, "HISS": 0.56, "r²SCAN": 0.52}, "absorbed_light_that_frees_the_carrier_eV": {"HSE06": 4.14, "DD-r²SCAN": 4.62, "HISS": 4.91, "r²SCAN": 3.29}, "doubts_on_the_cross_section": "The coupling along the line is very weak, as it is where symmetry forbids it, so other vibrations, or a band just past the edge, may carry the capture.", "direct_multiphonon_cross_section_at_300_K_cm²": {"HSE06": "under 1e-24", "DD-r²SCAN": "under 1e-24", "HISS": "under 1e-24", "r²SCAN": 4.4e-22}, "in_HSE06": {"coupling_eV_per_u½Å": 0.0028, "coupling_taken_at": "C_O–Ta_Hf(+2)", "Sommerfeld_factor_at_300_K": 0.016}}, "agreement_between_methods": {"the_level_lies": {"in the gap's upper half": "HSE06, DD-r²SCAN, HISS and r²SCAN"}, "the_lower_barrier_on_the_curves_is": {"the electron's": "HSE06, DD-r²SCAN and HISS", "neither, within 0.05 eV or both too high": "r²SCAN"}, "the_electron's_capture_is": {"inverted": "HSE06, DD-r²SCAN, HISS and r²SCAN"}, "the_hole's_capture_is": {"inverted": "HSE06, DD-r²SCAN, HISS and r²SCAN"}, "range_of_λ_among_the_hybrids_as_percent_of_its_mean": 9}, "atoms_in_HSE06": {"orbital_that_takes_the_carrier": "By Löwdin's projections at x = 0.5 and one k-point, which can make like atoms differ, it has 48% on C1 (mostly p), 10% on Zr1 (mostly d), 9% on O1 (mostly p) and 5% on Zr2 (mostly d), and 2% on the half of the atoms that is furthest from the defect.", "bonds_and_near_distances_that_change_most_Å_from_+2_to_+1": ["Zr2–C1 2.617 → 2.454", "Hf1–O10 2.852 → 3.008", "Zr1–C1 2.424 → 2.285", "O1–C1 1.419 → 1.557", "Zr3–O1 2.667 → 2.542", "Zr1–O9 2.128 → 2.197"], "columns": "atom | place at x = 0, in Å from the defect's middle | move to x = 1, in Å | moments at x = 0 and 1, in μB | Bader charges likewise", "nearest_atoms": ["C1 | -0.88 0.49 -0.34 | 0.00 0.00 -0.12 | 0.51 0.00 | -0.52 -1.00", "Ta1 | 0.88 -0.49 0.34 | -0.06 0.05 -0.03 | 0.02 0.00 | 2.94 2.92", "O1 | -0.82 0.51 1.08 | -0.07 -0.06 0.01 | 0.13 0.00 | -1.24 -1.20", "O2 | 2.46 -1.39 -0.33 | -0.02 0.01 0.00 | 0.00 0.00 | -1.33 -1.35", "O3 | -0.12 -2.07 -0.22 | 0.01 -0.04 0.02 | 0.02 0.00 | -1.33 -1.34", "O4 | 1.14 -1.33 2.17 | -0.03 0.02 0.00 | 0.00 0.00 | -1.34 -1.35", "O5 | 1.72 0.94 -0.86 | 0.05 0.01 -0.02 | 0.02 0.00 | -1.36 -1.36", "O6 | 1.86 0.96 1.63 | -0.04 0.02 -0.02 | 0.00 0.00 | -1.38 -1.39", "Hf1 | -2.18 2.17 0.48 | 0.06 -0.03 -0.05 | 0.03 0.00 | 2.71 2.69", "Zr1 | -2.35 -0.36 -2.07 | 0.04 0.00 0.04 | 0.08 0.00 | 2.69 2.65", "Zr2 | 0.32 2.08 -2.04 | -0.03 -0.04 0.07 | 0.05 0.00 | 2.71 2.69", "Zr3 | -2.42 -0.45 2.99 | 0.01 0.03 -0.05 | 0.01 0.00 | 2.74 2.74", "O9 | -4.08 -1.34 -2.83 | -0.03 -0.01 0.01 | 0.00 0.00 | -1.36 -1.36", "O10 | -4.01 3.62 2.12 | -0.04 0.04 0.05 | 0.00 0.00 | -1.38 -1.38"]}, "curves_in_HSE06": {"columns": "x | Q in u½Å | the cell's energy in eV above its own minimum, of C_O–Ta_Hf(+2) | of C_O–Ta_Hf(+1). Brackets mark a point that the curve leaves out, as one charge's electrons are changing their state there or before it, and a dash one that wasn't obtained.", "points": ["-1.70 | -4.24 | 2.598 | (5.178)", "-1.25 | -3.13 | 1.404 | 3.800", "-0.83 | -2.07 | 0.605 | 2.568", "-0.41 | -1.01 | 0.143 | 1.547", "0.00 | 0.00 | 0.000 | 0.795", "0.25 | 0.62 | 0.054 | 0.450", "0.50 | 1.25 | 0.213 | 0.202", "0.75 | 1.87 | 0.476 | 0.051", "1.00 | 2.50 | 0.841 | 0.000", "1.42 | 3.53 | 1.666 | 0.143", "1.85 | 4.62 | 2.808 | 0.604", "2.29 | 5.72 | 4.223 | 1.404", "2.75 | 6.86 | (5.781) | 2.604"]}, "host_crystal": {"primitive_cell_Å": ["0.0000 5.0511 0.0000", "-0.0077 0.0000 5.0781", "5.2654 0.0000 -0.0080"], "supercell_matrix": [[-2, 1, -1], [1, -2, -1], [-1, -2, 1]], "nearest_image_Å": 12.5, "means_over_directions_in_r²SCAN": {"optical_permittivity": 4.88, "static_permittivity": 23.6, "mean_longitudinal_optical_phonon_meV": 83}, "masses_of_one_band_and_valley_in_HSE06": {"electron": {"density_of_states": 1.8, "harmonic_mean": 1.8}, "hole": {"density_of_states": 2.5, "harmonic_mean": 1.7}}}, "notes_on_the_results": {"notes_with_values_in_HSE06_unless_they_name_another_method": ["C_O–Ta_Hf(+2) is never the lowest charge (a negative U), by at least 0.19 eV: +3 and -1 are equal at 2.86 eV from the valence band's edge, though their lowest states and its own aren't all on one kind of site.", "This C_O–Ta_Hf(+1) lies 0.09 eV above the lowest that was found at that charge, which lies on site 2 of O's 4 kinds (2 Hf and 1 Zr at a mean 2.11 Å in the crystal). The level between the two charges' lowest states, which needs a change of site, is at 2.97 eV from the valence band's edge.", "C_O–Ta_Hf(+1) is never the lowest charge (a negative U), by at least 0.30 eV: +3 and -1 are equal at 2.86 eV from the valence band's edge, though their lowest states and its own aren't all on one kind of site."]}, "run_times": ["HSE06 relaxation and search for lower electronic states in our DFT code, 4 runs (144 atoms): 29 to 41 s each on one H100.", "HSE06 in our DFT code: both charges' relaxations, the points of both curves, and the searches for lower electronic states (144 atoms): 237 s on one H100.", "HSE06 relaxation of the perfect supercell, and band edges in the primitive cell, in our DFT code (144 atoms): 24 s on one H200.", "HSE06 electron–phonon couplings with the band edges in our DFT code (144 atoms): 136 s on one H100.", "DD-r²SCAN in our DFT code: both charges' relaxations, the points of both curves, and the searches for lower electronic states (144 atoms): 277 s on one H100.", "DD-r²SCAN relaxation of the perfect supercell, and band edges in the primitive cell, in our DFT code (144 atoms): 24 s on one H200.", "HISS in our DFT code: both charges' relaxations, the points of both curves, and the searches for lower electronic states (144 atoms): 360 s on one H100.", "HISS relaxation of the perfect supercell, and band edges in the primitive cell, in our DFT code (144 atoms): 34 s on one H200.", "r²SCAN in our DFT code: both charges' relaxations, the points of both curves, and the searches for lower electronic states (144 atoms): 1,241 s on 32 vCPUs (AMD EPYC 9755).", "r²SCAN relaxation of the perfect supercell, and band edges in the primitive cell, in our DFT code (144 atoms): 17 s on 32 vCPUs (AMD EPYC)."]}